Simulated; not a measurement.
{"formula": "LaFe", "space_group": "Fmmm", "property": "magnetic moments under pressure", "method": {"name": "r²SCAN+rVV10, from cells of slightly less and more volume with the shape and atoms relaxed, at 0 K", "program": "dft", "known_error": "In our tests of r²SCAN on three strongly magnetic metals, the net moment's fall with pressure was within 12% of the measured one in two of them, but three times too small in YFe₂, and in 29 crystals whose d ln m/d ln V was 1 or more, another meta-GGA found no magnetic order in half, and typically differed by a factor of two in the rest."}, "notes": ["The remaining notes are on the crystal's structure and ground state.", "r²SCAN puts the magnetic metals Cr, Fe and Co too low in energy beside many of their compounds, so one that has been made can seem unstable, most of all where that element is among its competing phases.", "r²SCAN+rVV10 can give a metal moments that are too large, or that the real one lacks, and can choose the wrong order."], "caution": "Some of these results are doubtful; see the notes after them.", "structure": {"cell": {"a": 4.21, "b": 6.855, "c": 14.458}, "sites": [["La", "8i", 0, 0, 0.1333], ["Fe", "8h", 0, 0.3303, 0]], "relaxed_in": "r²SCAN+rVV10", "starting_structure": "a calculated one from the Alexandria database"}, "values": {"log_moment_slope_with_log_volume": 0.64, "hydrostatic_bulk_modulus_GPa": 23.2}, "ground_state": {"method": "r²SCAN+rVV10", "program": "dft", "energy_above_hull_meV_per_atom": 228, "magnetic_order": "antiferromagnetic"}, "notes_on_the_results": {"notes": ["With 2% less and more volume (steps of 0.02 in ln V), and the shape and atoms relaxed, in the same magnetic order, the pressure changes by +0.47 and −0.46 GPa, which is a bulk modulus of 23.2 GPa. Each 1% of volume changes a by 0.11%, b by 0.16% and c by 0.73%.", "The integral of the spin density's size, which is 1.55 μB per atom, changes by −1.35% when squeezed and by +1.21% when stretched, so d ln m/d ln V is 0.64.", "In this method a strain lowers the structure's energy, so it is mechanically unstable, and these results are for it with its symmetry kept.", "The remaining notes are on the crystal's structure and ground state.", "The crystal's relaxation began in space group P6_3/mmc with 8 atoms in the primitive cell, and didn't keep that symmetry.", "Against the structure on which the magnetic orders were first compared, the lowest one's relaxation strains the crystal by up to 3.2% and shifts atoms by up to 0.61 Å."]}, "run_times": {"this_property": ["r²SCAN+rVV10 relaxation in a fixed cell, 8 runs (16 atoms, 216 k-points, spin-polarised): from 37 s (1 step) to 2.2 min (3 steps) on 16 vCPUs (Intel Xeon), summing to 9.1 min."]}}